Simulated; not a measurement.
{"formula": "Na2In2GeSe6", "space_group": "Cc", "property": "relaxed structure and ground state", "method": {"name": "r²SCAN+rVV10", "program": "dft", "in_general": "The crystal is relaxed with density functional theory in a plane-wave PAW code, using r²SCAN+rVV10, with spin. That is r²SCAN, a meta-GGA functional, with the nonlocal rVV10 term for dispersion forces. DFT starts from a learned potential's guess (PET-MAD or PET-OMat) where that lies near the starting structure, and from the starting structure too where the guess goes far. A few collinear magnetic orders are tried wherever a moment survives, and the relaxation keeps the starting symmetry unless such an order lowers it. All this is at 0 K, for perfectly ordered crystals, without zero-point energy, spin–orbit coupling or a Hubbard U."}, "structure": {"cell": {"a": 12.725, "b": 8.096, "c": 12.822, "beta": 108.9}, "sites": [["Na", "4a", 0, 0.0763, 0], ["Na", "4a", 0.2184, 0.3052, 0.67], ["In", "4a", 0.0364, 0.4209, 0.3135], ["In", "4a", 0.3513, 0.0644, 0.0087], ["Ge", "4a", 0.2903, 0.226, 0.2551], ["Se", "4a", 0.0185, 0.2758, 0.4854], ["Se", "4a", 0.2103, 0.0038, 0.8112], ["Se", "4a", 0.213, 0.2578, 0.0636], ["Se", "4a", 0.25, 0.4603, 0.3461], ["Se", "4a", 0.4143, 0.2005, 0.6268], ["Se", "4a", 0.4847, 0.235, 0.2999]], "relaxed_in": "r²SCAN+rVV10", "starting_structure": "a measured one from the Crystallography Open Database", "before_relaxation": {"space_group": "Cc", "cell": {"a": 12.707, "b": 8.116, "c": 12.76, "beta": 108.7}, "sites": [["Na", "4a", 0, 0.0736, 0], ["Na", "4a", 0.2173, 0.317, 0.6601], ["In", "4a", 0.0325, 0.4233, 0.3082], ["In", "4a", 0.3487, 0.0663, 0.0032], ["Ge", "4a", 0.2877, 0.2244, 0.2525], ["Se", "4a", 0.0147, 0.2762, 0.4789], ["Se", "4a", 0.208, 0.006, 0.8069], ["Se", "4a", 0.2128, 0.2582, 0.0606], ["Se", "4a", 0.2452, 0.4588, 0.341], ["Se", "4a", 0.4122, 0.1953, 0.6214], ["Se", "4a", 0.4817, 0.2344, 0.2987]]}}, "values": {"volume_Å3_per_atom": 28.4, "density_g_per_cm3": 4.37, "formation_energy_eV_per_atom": -0.822, "cohesive_energy_eV_per_atom": 3.35, "band_gap_eV": 1.82, "least_direct_gap_eV": 1.83, "magnetic_order": "none"}, "measured": ["Measured at an unlisted temperature: a = 12.707 Å, b = 8.116 Å, c = 12.760 Å and β = 108.70° (Zhou et al., Dalton Transactions, 2016; COD 7038848). The relaxed volume is 0.3% larger. In the measured cell, the relaxed fractional coordinates put every atom within 0.13 Å of its measured place."], "notes_on_the_results": {"notes": ["Relaxed Na₂In₂GeSe₆: space group Cc, 22 atoms in the primitive cell, 28.40 Å³ per atom, 4.37 g/cm³", "Neighbours: Na1 has 5 Se at 2.87 to 3.17 Å [distorted NaSe₅ trigonal bipyramid]. Na2 has 4 Se at 2.85 to 3.06 Å [NaSe₄, with angles of 94 to 124°]. In1 and In2 have 4 Se at 2.57 to 2.63 Å [InSe₄ tetrahedron, angles 94 to 118°]. Ge has 4 Se (2 at 2.34, 1 at 2.35 and 1 at 2.37 Å) [GeSe₄ tetrahedron, angles 104 to 118°]. Se1 and Se5 have 2 In at 2.57 to 2.60 Å and 2 Na at 2.85 to 2.87 Å. Se2, Se3 and Se6 have 1 Ge at 2.34 to 2.35 Å, 1 In at 2.62 to 2.63 Å (Ge–Se–In 97 to 102°) and 1 Na at 2.94 to 3.06 Å. Se4 has 1 Ge at 2.37 Å, 1 In at 2.63 Å and 2 Na at 2.88 and 3.17 Å. The shortest In–Ge distance is 3.73 Å, Na–Ge 3.76 Å and In–In 3.96 Å.", "DFT ends in this structure both from the starting structure and from a learned potential's guess.", "Formation energy: −0.822 eV per atom, from bcc Na (space group Im-3m), fcc In (space group Fm-3m), Ge (space group Fd-3m) and trigonal Se (space group P3_121).", "Magnetism: no moments survive from a start with parallel spins.", "Band gap (r²SCAN+rVV10): 1.82 eV, indirect, from a point near k = (0, 0.17, 0) to Γ. At their nearest, the two edges' k-points lie 0.13 Å⁻¹ apart. The least direct gap is 1.83 eV, at Γ. Here k is in the reciprocal axes of the conventional cell."]}, "run_times": {"this_calculation": ["The learned potential PET-MAD, first guess at the structure, which DFT may not use (22 atoms): 12 s on 4 vCPUs (AMD EPYC).", "r²SCAN+rVV10 single point, 3 runs (22 atoms): from 30 s (18 k-points, spin-polarised) to 41 s (64 k-points) on 16 vCPUs, summing to 1.7 min.", "r²SCAN+rVV10 relaxation, 2 runs (22 atoms): 27 s (15 k-points, 6 steps) and 38 s (18 k-points, 8 steps) on 16 vCPUs.", "r²SCAN+rVV10 single point with band energies, 2 runs (22 atoms, 18 k-points): 22 s (bands at 14 k-points) and 38 s (bands at 50 k-points) on 16 vCPUs.", "Together these used 62 vCPU-minutes."]}}